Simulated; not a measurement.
{"material": "amorphous SiO₂/largely crystalline HfO₂ with an oxide layer of 50% Ag and 50% Lu, at 10.9×10¹⁴ cations/cm²", "family": "thinner and thicker dipole layers between amorphous silica and largely crystalline hafnia", "design": {"dopant": "Lu", "codopant": "Ag", "share": 50, "cations": 12}, "added_cations_1e14_per_cm2": {"Ag": 5.44, "Lu": 5.44}, "method": "Learned potentials made this structure. NEP89 quenched the two films, and PET-MAD relaxed them, and then, with every mass set to 25 u, melted the middle of the stack at 5000 K, held it at 3200 K for 4.5 ps, cooled it to 1400 K in 9 ps and then to 100 K, and relaxed it. r²SCAN at 500 eV (PAW, Γ point, dipole correction) then relaxed it for up to 12 steps, towards 0.12 eV/Å. Atoms tagged 0 stayed where the potentials put them, and those tagged 2 moved as one body. The undoped stacks' and crystalline oxides' values were calculated beforehand in the DFT code, with the same PAW files. A threshold shift is the vacuum step of a blank, which is the same stack with a layer of HfO₂, less this stack's. The blank's layer has as many cations as this one. What HSE06 adds to the blank is taken from a blank with eight. No cell was tested for whether bonds still join the silica to the hafnia.", "check_against_measurements": "At this dose the method failed its check. With La, Al and Y, mean shifts from the blank were 0.37 V off, where predicting no shift gives 0.29, though the three came out in the measured order. From the stack with no layer, which wasn't the check's zero, they were 0.20 V off. The measured values were interpolated or scaled from other doses, and the other elements and quantities are unchecked at this one. No measured shift was compared for Ag. No measured shift was compared for Lu.", "limits": "There is no silicon channel, gate metal or fixed charge, and the layer was put at the interface by hand. The potentials have no explicit long-range electrostatics. PET-MAD's energies favour large dipoles more than r²SCAN's do, so it probably exaggerates differences between layers. The slab's free faces can set its gap. The melt's height is fixed by an assumed volume for each oxide, which the added thickness mostly repeats.", "note": "This is one small glass. Its step scatters from glass to glass by 0.6 to 1.2 V, depending on the layer, so only the mean of many is a prediction. A state's shares are as the DFT code divides it among the atoms, and another division would give other shares.", "zero_of_the_shifts": "The blank only adds HfO₂ to HfO₂, which should shift nothing, yet its vacuum step lies 0.41 ± 0.05 V from that of the stack with no layer, for an unknown cause. So the zero of these shifts is unsure by about that much, and those from the blank were mostly more negative than the measured ones.", "threshold_shift_of_all_cells_V": {"mean": -1.001, "standard_error": 0.092, "cells": 122, "mean_from_the_stack_with_no_layer": -0.573}, "r2SCAN": {"vacuum_step_hafnia_less_silica_eV": 0.169, "slab_gap_eV": 1.221, "highest_filled_state_shares": {"O": 0.93, "Si": 0.0, "Hf": 0.07, "Ag": 0.0, "Lu": 0.0}, "lowest_empty_state_shares": {"O": 0.33, "Si": 0.02, "Hf": 0.01, "Ag": 0.63, "Lu": 0.0}, "threshold_shift_V": -2.239, "largest_force_left_eV_per_angstrom": 1.451, "dopants": {"Ag": {"effective_coordination_number": 2.31, "oxygen_bond_angstrom": 2.206, "share_of_its_oxygens_on_Si": 0.67, "share_of_its_oxygens_on_Hf": 0.42}, "Lu": {"effective_coordination_number": 5.48, "oxygen_bond_angstrom": 2.219, "share_of_its_oxygens_on_Si": 0.3, "share_of_its_oxygens_on_Hf": 0.74}}, "Si_O_Si_bridges": 43, "oxygens_on_one_Si": 10, "O_O_bonds": 0}, "structure_from_the_learned_potentials": {"cell_angstrom": [10.5, 10.5, 30.0], "elements": "O O O Si O O Si Si O O O O O O Si O O Si Si O O O Si O O Si Si Si Si O O O Si Si O O O O O O O O O Si O Si O O O O O O Si Si Si O Si O Si O Si O O Si O Si Si O O O O O O O Hf Hf O O O Hf O O O Hf O Hf Hf O O O O Hf O Hf O O Hf O Hf O Hf O O Hf O Hf O O O O O O Hf O O O O Hf Hf Hf O O O O O Hf O Hf O O O Hf Hf Hf O O Hf O Hf O O O O O O Ag Lu Ag O O Lu O O Lu Lu O Lu O Ag O Ag O Ag O Ag O O Lu", "tags": "010101000100110001111001111100000010100001110011001100111000000011110011212111122111122221111111211112222122122221112211222111121211211221221121111111111111111111111111", "positions_angstrom": [[1.491, 1.993, 8.854], [1.87, 3.961, 10.366], [9.067, 2.102, 5.348], [5.326, 0.066, 13.542], [9.126, 8.83, 7.506], [4.91, 9.377, 14.679], [10.117, 4.784, 8.23], [3.852, 3.66, 6.517], [1.049, 8.034, 7.572], [2.684, 7.841, 10.258], [8.272, 7.332, 5.505], [5.706, 0.946, 8.075], [7.46, 2.156, 9.755], [0.056, 10.311, 8.767], [5.2, 6.271, 7.132], [8.322, 10.027, 5.31], [3.523, 3.583, 8.077], [0.773, 0.839, 9.782], [0.337, 3.593, 10.819], [10.378, 3.999, 12.316], [7.445, 7.806, 11.287], [2.605, 4.09, 5.605], [10.39, 8.672, 8.508], [3.744, 3.468, 12.717], [0.97, 8.12, 12.383], [7.216, 2.778, 11.262], [6.503, 9.074, 10.937], [9.502, 2.938, 13.291], [1.323, 4.971, 5.979], [8.034, 4.657, 5.702], [4.728, 7.453, 6.126], [4.507, 6.543, 8.579], [7.152, 0.854, 8.826], [3.943, 8.838, 6.421], [5.993, 7.174, 15.965], [4.949, 4.838, 6.427], [9.979, 4.584, 9.809], [9.481, 3.463, 7.526], [6.614, 1.457, 5.629], [8.233, 0.871, 7.607], [0.058, 4.29, 5.24], [7.202, 10.071, 9.828], [5.826, 4.446, 15.572], [3.969, 7.955, 9.278], [1.112, 4.947, 7.607], [1.286, 8.006, 5.96], [0.012, 1.966, 10.718], [3.654, 2.11, 10.402], [4.82, 10.1, 5.995], [6.773, 6.34, 7.393], [8.693, 3.811, 14.453], [0.067, 8.044, 9.979], [9.26, 3.594, 5.908], [5.319, 1.043, 6.485], [2.718, 2.952, 9.374], [1.534, 10.228, 10.753], [4.243, 2.173, 11.945], [9.29, 6.03, 7.59], [9.034, 8.709, 5.881], [0.013, 8.662, 5.232], [8.076, 6.075, 6.509], [2.578, 8.879, 5.571], [1.52, 6.485, 5.482], [8.101, 0.973, 5.984], [6.125, 9.808, 12.34], [4.717, 7.775, 15.154], [1.383, 8.587, 10.906], [4.241, 6.804, 13.977], [3.565, 8.89, 8.0], [4.25, 2.17, 6.089], [5.165, 8.53, 10.176], [5.844, 2.099, 11.776], [6.948, 5.434, 24.062], [9.841, 6.934, 19.784], [4.235, 5.671, 24.162], [2.534, 8.692, 20.153], [0.413, 1.872, 21.977], [6.238, 0.31, 20.634], [3.597, 8.123, 16.347], [4.352, 1.768, 24.201], [8.259, 0.32, 24.204], [0.878, 3.029, 16.785], [7.453, 3.981, 20.961], [5.787, 8.882, 20.086], [3.298, 2.977, 15.559], [7.017, 7.362, 23.376], [1.453, 3.627, 22.593], [5.314, 7.384, 24.595], [0.033, 3.552, 24.181], [4.246, 5.082, 18.0], [0.259, 1.696, 19.071], [9.658, 0.613, 20.348], [1.783, 6.99, 20.932], [9.508, 7.877, 17.977], [8.458, 1.309, 21.836], [3.599, 10.096, 19.043], [9.61, 9.142, 23.997], [1.373, 8.316, 18.458], [4.273, 5.191, 20.15], [2.271, 4.346, 20.817], [8.04, 5.85, 20.14], [8.076, 8.12, 24.768], [8.362, 6.244, 22.231], [9.226, 5.171, 23.756], [5.743, 2.018, 22.768], [7.783, 0.057, 17.674], [2.766, 2.178, 23.12], [4.946, 5.458, 22.347], [9.157, 9.643, 19.052], [2.381, 5.084, 23.599], [3.03, 0.06, 24.361], [8.535, 9.075, 22.287], [6.437, 3.94, 22.614], [3.983, 0.795, 12.877], [3.288, 9.476, 21.992], [4.939, 3.484, 20.68], [10.309, 6.831, 24.242], [4.225, 8.998, 23.831], [2.066, 0.96, 18.631], [2.691, 3.93, 17.196], [4.683, 3.719, 24.676], [5.543, 0.079, 24.322], [8.07, 3.358, 23.66], [8.542, 9.032, 16.622], [0.126, 7.154, 16.36], [0.661, 5.417, 20.006], [8.088, 6.418, 17.901], [9.437, 1.863, 23.538], [6.126, 5.592, 19.412], [0.258, 0.414, 24.149], [4.208, 7.527, 20.02], [6.286, 5.488, 17.332], [6.879, 0.178, 22.696], [1.984, 7.043, 16.99], [5.997, 1.258, 17.438], [2.929, 7.412, 24.057], [1.739, 0.282, 22.628], [3.157, 2.532, 18.575], [1.345, 6.889, 22.85], [5.85, 8.832, 22.428], [1.272, 10.371, 20.543], [0.136, 5.191, 22.132], [0.887, 8.858, 22.964], [1.646, 5.486, 18.254], [8.267, 1.527, 19.152], [1.822, 6.814, 13.855], [6.315, 2.356, 19.542], [7.717, 5.645, 13.009], [7.263, 3.721, 17.69], [8.599, 1.466, 16.504], [4.112, 4.649, 14.375], [7.227, 7.694, 20.358], [2.484, 5.518, 15.682], [9.424, 2.953, 17.874], [1.608, 1.765, 15.252], [2.355, 0.407, 16.748], [4.522, 10.196, 17.031], [8.344, 2.284, 12.344], [9.708, 5.601, 15.144], [7.119, 4.372, 11.271], [9.311, 7.815, 12.275], [6.134, 9.268, 18.142], [7.978, 7.803, 14.836], [9.596, 4.383, 19.477], [7.191, 6.006, 9.825], [6.103, 1.081, 14.486], [0.049, 1.922, 13.926], [6.916, 2.567, 15.726]]}, "structure_after_r2SCAN": {"cell_angstrom": [10.5, 10.5, 30.0], "elements": "O O O Si O O Si Si O O O O O O Si O O Si Si O O O Si O O Si Si Si Si O O O Si Si O O O O O O O O O Si O Si O O O O O O Si Si Si O Si O Si O Si O O Si O Si Si O O O O O O O Hf Hf O O O Hf O O O Hf O Hf Hf O O O O Hf O Hf O O Hf O Hf O Hf O O Hf O Hf O O O O O O Hf O O O O Hf Hf Hf O O O O O Hf O Hf O O O Hf Hf Hf O O Hf O Hf O O O O O O Ag Lu Ag O O Lu O O Lu Lu O Lu O Ag O Ag O Ag O Ag O O Lu", "tags": "010101000100110001111001111100000010100001110011001100111000000011110011212111122111122221111111211112222122122221112211222111121211211221221121111111111111111111111111", "positions_angstrom": [[1.491, 1.993, 8.854], [1.887, 3.91, 10.367], [9.067, 2.102, 5.348], [5.392, -0.155, 13.176], [9.126, 8.83, 7.506], [5.046, 8.971, 13.95], [10.117, 4.784, 8.23], [3.852, 3.66, 6.517], [1.049, 8.034, 7.572], [2.71, 7.877, 10.254], [8.272, 7.332, 5.505], [5.706, 0.946, 8.075], [7.315, 2.035, 9.93], [0.059, 10.31, 8.729], [5.2, 6.271, 7.132], [8.322, 10.027, 5.31], [3.523, 3.583, 8.077], [0.733, 0.843, 9.754], [0.324, 3.577, 10.786], [10.35, 3.935, 12.279], [7.503, 7.737, 11.144], [2.605, 4.09, 5.605], [10.39, 8.672, 8.508], [3.098, 2.904, 12.692], [1.015, 8.101, 12.348], [7.183, 2.779, 11.391], [6.649, 9.022, 10.734], [9.66, 2.732, 13.267], [1.323, 4.971, 5.979], [8.034, 4.657, 5.702], [4.728, 7.453, 6.126], [4.507, 6.543, 8.579], [7.152, 0.854, 8.826], [3.943, 8.838, 6.421], [6.201, 6.99, 15.346], [4.949, 4.838, 6.427], [10.006, 4.618, 9.805], [9.481, 3.463, 7.526], [6.614, 1.457, 5.629], [8.233, 0.871, 7.607], [0.058, 4.29, 5.24], [7.331, 9.924, 9.562], [6.212, 4.399, 14.836], [3.989, 7.966, 9.274], [1.112, 4.947, 7.607], [1.286, 8.006, 5.96], [-0.098, 1.978, 10.609], [3.759, 2.054, 10.223], [4.82, 10.1, 5.995], [6.773, 6.34, 7.393], [9.104, 3.529, 14.605], [0.092, 8.046, 9.964], [9.26, 3.594, 5.908], [5.319, 1.043, 6.485], [2.72, 2.937, 9.338], [1.506, 10.259, 10.742], [4.111, 1.981, 11.812], [9.29, 6.03, 7.59], [9.034, 8.709, 5.881], [0.013, 8.662, 5.232], [8.076, 6.075, 6.509], [2.578, 8.879, 5.571], [1.52, 6.485, 5.482], [8.101, 0.973, 5.984], [6.442, 10.034, 11.987], [4.88, 7.463, 14.54], [1.397, 8.61, 10.889], [4.461, 6.496, 13.345], [3.565, 8.89, 8.0], [4.25, 2.17, 6.089], [5.206, 8.552, 10.128], [5.678, 2.444, 12.01], [7.233, 5.337, 23.375], [10.147, 6.802, 19.184], [4.521, 5.574, 23.475], [2.821, 8.57, 19.5], [0.7, 1.775, 21.264], [6.568, 0.173, 19.925], [3.837, 7.888, 15.744], [4.638, 1.671, 23.514], [8.545, 0.222, 23.517], [1.274, 2.924, 16.033], [7.784, 3.881, 20.293], [6.071, 8.753, 19.419], [3.937, 2.815, 15.244], [7.302, 7.264, 22.688], [1.739, 3.53, 21.906], [5.599, 7.287, 23.908], [0.319, 3.454, 23.494], [4.566, 4.946, 17.37], [0.542, 1.519, 18.215], [9.989, 0.605, 19.678], [2.096, 6.843, 20.244], [9.852, 7.838, 17.448], [8.732, 1.236, 21.158], [3.867, 9.872, 18.3], [9.895, 9.045, 23.31], [1.589, 8.212, 17.782], [4.552, 5.123, 19.543], [2.556, 4.216, 20.134], [8.334, 5.737, 19.491], [8.362, 8.023, 24.081], [8.648, 6.147, 21.544], [9.511, 5.074, 23.068], [6.028, 1.921, 22.081], [8.039, -0.059, 17.184], [3.052, 2.081, 22.433], [5.231, 5.361, 21.66], [9.439, 9.55, 18.528], [2.667, 4.987, 22.912], [3.316, -0.037, 23.674], [8.82, 8.978, 21.6], [6.723, 3.843, 21.926], [4.021, 0.471, 12.481], [3.57, 9.372, 21.294], [5.246, 3.419, 20.058], [10.594, 6.734, 23.554], [4.51, 8.901, 23.144], [2.334, 0.727, 17.885], [3.018, 3.727, 16.72], [4.968, 3.622, 23.989], [5.829, -0.018, 23.634], [8.356, 3.261, 22.973], [8.944, 9.027, 16.097], [0.371, 7.086, 15.734], [0.928, 5.26, 19.34], [8.372, 6.36, 17.252], [9.722, 1.766, 22.851], [6.411, 5.53, 18.8], [0.543, 0.316, 23.462], [4.498, 7.402, 19.386], [6.584, 5.386, 16.77], [7.165, 0.081, 22.009], [2.219, 6.871, 16.359], [6.208, 1.166, 17.045], [3.214, 7.314, 23.37], [2.025, 0.185, 21.941], [3.382, 2.302, 18.061], [1.631, 6.792, 22.163], [6.136, 8.735, 21.741], [1.573, 10.278, 19.835], [0.403, 5.072, 21.429], [1.173, 8.761, 22.277], [1.997, 5.37, 17.648], [8.605, 1.492, 18.494], [1.865, 6.421, 13.376], [6.636, 2.262, 18.96], [7.47, 5.423, 13.263], [7.452, 3.608, 17.106], [8.667, 1.277, 15.855], [4.337, 4.402, 13.836], [7.532, 7.605, 19.674], [2.77, 5.288, 15.082], [9.726, 2.819, 17.017], [2.119, 1.716, 14.484], [2.753, 0.302, 15.97], [4.868, 10.098, 16.31], [8.252, 2.226, 12.505], [9.906, 5.445, 14.892], [7.262, 4.36, 11.297], [9.356, 7.67, 12.156], [6.433, 9.105, 17.448], [8.144, 7.758, 14.588], [9.9, 4.268, 18.65], [7.138, 5.891, 9.801], [5.836, 0.738, 14.428], [0.31, 1.626, 13.475], [6.939, 2.394, 15.337]]}, "run_times": ["melt and quench of 2 cells with the learned potential PET-MAD, 64 runs (168 atoms): 2,308 to 5,326 s each on 4 vCPUs (AMD EPYC, Intel Xeon).", "r²SCAN relaxation, 125 runs (168 atoms): 147 to 1,434 s each on 16 vCPUs (AMD EPYC, Intel Xeon).", "HSE06 single point, 4 runs (168 atoms): 546 to 1,213 s each on 16 vCPUs (AMD EPYC, Intel Xeon)."]}